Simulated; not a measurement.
{"formula": "Rb4PtO4", "space_group": "C2/m", "property": "refractive index and optical absorption", "method": {"name": "r²SCAN by independent particles, moved to HSE06's gap, without excitons, local fields, phonons or spin–orbit coupling", "program": "dft", "known_error": "We have no test on magnets, and in our tests on 54 other crystals with direct gaps over 1.2 eV, it missed the refractive index measured below the gap by 3% on average."}, "notes": ["Spin–orbit coupling, which is left out, may change the gap and this spectrum.", "The onsets share the error of HSE06's gap. In our one test on a magnet of a 4d or 5d metal HSE06's gap was about 2 eV wider than the measured one, and in 44 magnetic insulators of 3d metals it missed by 0.7 eV on average.", "The remaining notes are on the crystal's structure and ground state.", "The magnetic orders were compared without spin–orbit coupling, which is strong on Pt, and can change which is lowest.", "r²SCAN can choose the wrong magnetic order, or give one to a crystal that really has none."], "caution": "Some of these results are doubtful; see the notes after them.", "structure": {"cell": {"a": 9.592, "b": 6.523, "c": 6.347, "beta": 105.81}, "sites": [["Rb", "4i", 0.189, 0, 0.5912], ["Rb", "4i", 0.3769, 0, 0.1451], ["Pt", "2a", 0, 0, 0], ["O", "8j", 0.1062, 0.21, 0.196]], "relaxed_in": "r²SCAN", "starting_structure": "a calculated one, made by putting other elements into a structure from the Materials Project or the Crystallography Open Database and relaxing it with the learned potential PET-OMat"}, "values": {"refractive_index_at_long_wavelengths": 1.99, "electronic_permittivity": 3.96, "refractive_index_at_589_nm": 1.94, "refractive_index_at_589_nm_by_polarisation": {"at 30° from a": 1.56, "at 53° from c": 1.96, "at 27° from b": 2.24}, "birefringence_at_long_wavelengths": 0.41, "birefringence_at_589_nm": 0.68, "abbe_number": null, "onset_of_direct_absorption_at_1_per_μm_eV": 1.51, "onset_above_band_gap_eV": 0.02, "onset_of_direct_absorption_at_10_per_μm_eV": 1.8, "direct_absorption_at_589_nm_per_μm": 2.4, "efficiency_of_an_ideal_solar_cell_0.5_μm_thick_by_direct_absorption_percent": 23.8}, "ground_state": {"method": "r²SCAN", "program": "dft", "energy_above_hull_meV_per_atom": 0, "magnetic_order": "antiferromagnetic"}, "notes_on_the_results": {"notes": ["Every transition is moved up by 1.19 eV, which makes the least direct gap 1.51 eV, as in HSE06. The band gap in HSE06 is 1.49 eV, and without phonons nothing is absorbed between the two.", "The transition across r²SCAN's least direct gap is forbidden or nearly so: its Kane energy 2|p|²/m is under 0.01 eV. The first transition at that point whose mean Kane energy is 1 eV or more lies 2.41 eV higher.", "Some polarisation reaches 1 per μm at 1.51 eV, and at 1.84 eV all of them do, a spread of 0.33 eV. The first polarisation lies at 35° from a and the last at 39° from c, 69° apart. In between, the strongest absorption falls back to 0.78 per μm, at 1.71 eV.", "Up to 9 eV, the mean ε₂, smoothed by 0.1 eV, has 6 peaks, of which the lowest in energy and the most prominent are 1.1 at 1.6 eV, 5.5 at 3.0 eV, 4.0 at 4.0 eV and 5.5 at 8.3 eV.", "Light of 589 nm lies above the direct gap, so the index there is the real part of a complex one, which we haven't tested and which can change fast with the wavelength. The mean index rises by 0.3908 from 656 to 486 nm, for an Abbe number of 2.4, which doesn't count, since the crystal absorbs at or near those wavelengths.", "Sunlight (AM1.5G) offers 29.4 mA/cm² above the band gap of 1.49 eV, of which a film 500 nm thick on a mirror, with no reflection at its front, absorbs 21.8. With only the radiative loss of a perfect absorber with that gap, a film's efficiency would be 23.8%. That is as uncertain as the absorption near the edge.", "The shift exceeds the gap that it corrects, so the strength of the absorption near the edge is uncertain. Where that absorption is strong, the index is uncertain too, even at long wavelengths. In a magnet one shift for all transitions is crude, and those within an ion's own shell, which colour many such crystals, are missing. Its magnetic order, with its orbitals, has less symmetry than the given structure, and so adds to any difference between polarisations. Domains, or warmth, would average that part out. If p, d or f levels of Pt form a band edge, spin–orbit coupling mixes them, which can brighten a weak or forbidden transition, though not one that parity forbids, and can shrink the spread between polarisations.", "HSE06 can hold up moments and open a false gap in a compound of a 4d or 5d metal that is really a metal, as many ruthenates and molybdates are.", "The remaining notes are on the crystal's structure and ground state.", "Learned potentials relaxed some other structures of this formula and put them higher, and DFT didn't calculate them, so one may still be lower.", "In its magnetic order, a distortion strains the crystal by up to 0.5% and shifts atoms by up to 0.04 Å, which is averaged out in the structure that is given.", "Without a U, the gap in r²SCAN of a compound with moments on an open d shell can be several times too narrow."]}, "run_times": {"this_property": ["HSE06 single point with band energies (18 atoms, 24 k-points, bands at 4 k-points, spin-polarised): 31 s on 16 vCPUs (AMD EPYC).", "r²SCAN single point with independent-particle optics (18 atoms, 270 k-points, 161 bands, k·p interpolation between the k-points, spin-polarised): 1.8 min on 16 vCPUs (AMD EPYC).", "r²SCAN single point with independent-particle optics (18 atoms, 270 k-points, 1 k-point for the optics, 33 empty bands, spin-polarised): 4.5 min on 16 vCPUs (Intel Xeon).", "Together these used 1.8 vCPU-hours."]}}